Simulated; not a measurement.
{"material": "amorphous Si₀.₇Ta₀.₃O₂.₁₅ on InP", "family": "amorphous insulators on silicon, germanium and other cubic channels", "design": {"channel": "InP", "host": "Si", "guest": "Ta", "share": 0.3, "nitrogen": 0}, "what": "one periodic stack of amorphous Si₀.₇Ta₀.₃O₂.₁₅ and InP(001), with two interfaces", "formula": "In48Ta14O113P40Si33", "method": "A stack is periodic, with two abrupt interfaces on InP(001), and has no native oxide, interlayer, hydrogen or fixed charge. Both of the channel's faces end in In. The insulator has just enough extra anions to take the electrons of the faces' cut bonds. The insulator was melted and quenched between the faces by the learned potential PET-MAD, with every mass set to 25 u, under restraints that keep the channel whole, its back bonds free of anions, the anions apart and the film unpolarised. Then r²SCAN relaxed it for up to about eight steps at one k-point, with the channel's inner planes held, and lined up the two sides by the potentials at their atoms. The insulator's edges are medians over 6 cells of the glass alone, which PET-MAD quenched and r²SCAN relaxed. They are from PBE0 with 1/ε∞ of exact exchange, in one snapshot of PET-MAD's zero-point and 300 K vibrations. The channel's edges are HSE06's at r²SCAN's lattice, with the valence edge raised as spin–orbit coupling raises r²SCAN's. The code is our DFT code, but for the channel's lattice and spin–orbit shift and the glass's ε∞, which are VASP's.", "check_against_measurements": {"summary": "This method failed its check, against internal photoemission from one group on 12 channels and photoemission from seven groups on silicon. Between channels, a change in the insulator's conduction edge over the channel's valence edge was 0.68 eV off (root mean square), where 0.5 was allowed and predicting no change gives 0.70. A change of insulator was 0.69 eV off for electrons, against 0.64, and 0.87 for holes, against 0.92. Without silica, both were about twice as far off as predicting no change. Against internal photoemission, the conduction edges of insulators other than silica lay 0.5 eV too low on silicon, on average, and 0.5 eV too high on germanium. Barriers for holes were 0.7 eV too high on average, and Al₂O₃'s and HfO₂'s on silicon 0.9 to 2.3 eV too high. Nine of the alloy channels weren't compared, SiGe among them. The channel's gap, which the barrier for electrons subtracts, is unchecked, as are the density, the permittivity and the bonds.", "properties": {}}, "caveats": ["The potential feels no long-range field, and it sets where the ions near the interface end up, and so the interface's dipole. Melting eight pairs again in r²SCAN moved their mean barriers by up to 0.7 eV, and the standard errors leave that out.", "A stack has a gap if r²SCAN gives it over 0.3 eV at its one k-point. The others are averaged in, and the mean is unsound if they are the majority.", "By our own rule, a cell is partly crystallised if its cations' strongest Bragg peak is over half a perfect crystal's. Glassy ones have 0.15 to 0.4 of it, and some lie between.", "The hybrid's gaps of these glasses can miss those of real films by about 2 eV either way. Silica's is 9.9 eV against a measured 8.9 (Afanas'ev and Stesmans, 2000)."], "this_stack": {"electron_barrier_ev": 1.949, "hole_barrier_ev": 4.756, "r2scan_gap_at_one_k_point_ev": 1.315}, "mean_of_all_stacks": {"electron_barrier_ev": 2.918, "hole_barrier_ev": 3.788, "percent_with_a_gap": 100.0}, "partly_crystallised": false, "strongest_bragg_peak_of_the_cations": 0.179, "mean_atom_of_the_channel_faces": {"bonds_to_insulator_anions": 2.438, "bonds_to_insulator_cations": 0.125, "bonds_along_the_face": 0.125, "share_with_under_four_bonds": 0.0}, "largest_force_left_ev_angstrom": 0.157, "quench_ps": 13.8, "structure_from_learned_potential": {"lattice_angstrom": [[11.81, 0.0, 0.0], [0.0, 11.81, 0.0], [0.0, 0.0, 33.502]], "sites_fractional": [["In", 0.0126, 0.0341, 0.4419], ["In", 0.2005, 0.2387, 0.4495], ["In", 0.975, 0.4957, 0.4349], ["In", 0.2733, 0.7527, 0.443], ["In", 0.5031, 0.0065, 0.4424], ["In", 0.7447, 0.2499, 0.4317], ["In", 0.5282, 0.5392, 0.44], ["In", 0.7228, 0.745, 0.4435], ["P", 0.121, 0.3762, 0.3968], ["P", 0.3667, 0.1355, 0.4027], ["P", 0.1233, 0.8729, 0.4015], ["P", 0.3745, 0.6219, 0.3948], ["P", 0.6217, 0.3821, 0.3935], ["P", 0.8808, 0.1258, 0.3908], ["P", 0.6113, 0.8712, 0.3952], ["P", 0.869, 0.6411, 0.3964], ["In", 0.0034, 0.2531, 0.3503], ["In", 0.2512, 0.0005, 0.3563], ["In", 0.0042, 0.755, 0.3535], ["In", 0.2479, 0.4965, 0.3524], ["In", 0.4963, 0.2478, 0.3541], ["In", 0.7462, 0.9958, 0.3532], ["In", 0.4959, 0.7479, 0.3504], ["In", 0.7533, 0.5038, 0.3525], ["P", 0.125, 0.125, 0.3084], ["P", 0.375, 0.375, 0.3084], ["P", 0.125, 0.625, 0.3084], ["P", 0.375, 0.875, 0.3084], ["P", 0.625, 0.125, 0.3084], ["P", 0.875, 0.375, 0.3084], ["P", 0.625, 0.625, 0.3084], ["P", 0.875, 0.875, 0.3084], ["In", 0.0, 0.0, 0.2644], ["In", 0.25, 0.25, 0.2644], ["In", 0.0, 0.5, 0.2644], ["In", 0.25, 0.75, 0.2644], ["In", 0.5, 0.0, 0.2644], ["In", 0.75, 0.25, 0.2644], ["In", 0.5, 0.5, 0.2644], ["In", 0.75, 0.75, 0.2644], ["P", 0.125, 0.375, 0.2203], ["P", 0.375, 0.125, 0.2203], ["P", 0.125, 0.875, 0.2203], ["P", 0.375, 0.625, 0.2203], ["P", 0.625, 0.375, 0.2203], ["P", 0.875, 0.125, 0.2203], ["P", 0.625, 0.875, 0.2203], ["P", 0.875, 0.625, 0.2203], ["In", 0.0, 0.25, 0.1763], ["In", 0.25, 0.0, 0.1763], ["In", 0.0, 0.75, 0.1763], ["In", 0.25, 0.5, 0.1763], ["In", 0.5, 0.25, 0.1763], ["In", 0.75, 0.0, 0.1763], ["In", 0.5, 0.75, 0.1763], ["In", 0.75, 0.5, 0.1763], ["P", 0.125, 0.125, 0.1322], ["P", 0.375, 0.375, 0.1322], ["P", 0.125, 0.625, 0.1322], ["P", 0.375, 0.875, 0.1322], ["P", 0.625, 0.125, 0.1322], ["P", 0.875, 0.375, 0.1322], ["P", 0.625, 0.625, 0.1322], ["P", 0.875, 0.875, 0.1322], ["In", 0.9965, 0.0034, 0.0894], ["In", 0.2501, 0.2542, 0.0874], ["In", 0.0053, 0.5019, 0.0853], ["In", 0.2466, 0.7491, 0.0875], ["In", 0.4909, 0.0102, 0.0885], ["In", 0.7501, 0.2519, 0.0914], ["In", 0.493, 0.51, 0.0874], ["In", 0.7488, 0.7473, 0.0874], ["P", 0.1374, 0.38, 0.0416], ["P", 0.3778, 0.138, 0.0412], ["P", 0.1214, 0.8804, 0.0449], ["P", 0.3664, 0.629, 0.0385], ["P", 0.6297, 0.3816, 0.0516], ["P", 0.8775, 0.1366, 0.047], ["P", 0.6105, 0.8762, 0.0468], ["P", 0.8693, 0.62, 0.0437], ["In", 0.9892, 0.2672, 0.9989], ["In", 0.2191, 0.0308, 0.0031], ["In", 0.9754, 0.7645, 0.0059], ["In", 0.2877, 0.4656, 0.9921], ["In", 0.5319, 0.2601, 0.0018], ["In", 0.7408, 0.0087, 0.0121], ["In", 0.456, 0.7963, 0.0007], ["In", 0.751, 0.4691, 0.9961], ["Si", 0.4601, 0.0837, 0.5351], ["O", 0.1854, 0.8487, 0.8436], ["Si", 0.0015, 0.3313, 0.6563], ["O", 0.4739, 0.516, 0.8385], ["O", 0.5115, 0.3121, 0.8085], ["Si", 0.7184, 0.8528, 0.9061], ["O", 0.0162, 0.7307, 0.5246], ["O", 0.0032, 0.0279, 0.6792], ["O", 0.6071, 0.9262, 0.7013], ["Si", 0.8664, 0.7088, 0.6535], ["O", 0.4348, 0.3815, 0.9653], ["Si", 0.3561, 0.9868, 0.9286], ["Si", 0.2721, 0.7906, 0.8755], ["O", 0.0737, 0.3201, 0.9211], ["Si", 0.3906, 0.6111, 0.8206], ["O", 0.6652, 0.1092, 0.8934], ["O", 0.6215, 0.3977, 0.6619], ["O", 0.9289, 0.2956, 0.7577], ["O", 0.9238, 0.8328, 0.6537], ["O", 0.9566, 0.6117, 0.6643], ["Si", 0.0614, 0.8062, 0.8297], ["O", 0.3576, 0.7047, 0.8532], ["O", 0.473, 0.3069, 0.7316], ["O", 0.1806, 0.0616, 0.4662], ["O", 0.5972, 0.1221, 0.7478], ["O", 0.8128, 0.6709, 0.612], ["Si", 0.7844, 0.9668, 0.583], ["O", 0.3293, 0.8919, 0.4758], ["O", 0.4338, 0.656, 0.4819], ["Si", 0.4973, 0.138, 0.6196], ["Ta", 0.3687, 0.6536, 0.5316], ["Ta", 0.63, 0.3202, 0.6117], ["O", 0.056, 0.5302, 0.4867], ["O", 0.2269, 0.0557, 0.6774], ["O", 0.8862, 0.2927, 0.6804], ["O", 0.0174, 0.0472, 0.8822], ["Ta", 0.0401, 0.8583, 0.56], ["O", 0.6442, 0.3584, 0.9576], ["O", 0.4531, 0.7802, 0.5526], ["O", 0.6865, 0.9605, 0.7895], ["Si", 0.355, 0.0469, 0.694], ["O", 0.6769, 0.7105, 0.7602], ["Si", 0.1569, 0.4826, 0.8172], ["O", 0.4716, 0.272, 0.6075], ["O", 0.6322, 0.1213, 0.9765], ["O", 0.8746, 0.3735, 0.4615], ["O", 0.8467, 0.8977, 0.8996], ["O", 0.1085, 0.976, 0.9471], ["Ta", 0.469, 0.1789, 0.7757], ["O", 0.4853, 0.2204, 0.5318], ["Si", 0.4694, 0.3814, 0.8474], ["Si", 0.7928, 0.7388, 0.7352], ["Ta", 0.707, 0.9997, 0.7369], ["O", 0.1104, 0.1646, 0.7289], ["Si", 0.0298, 0.6378, 0.7619], ["O", 0.7811, 0.2983, 0.5938], ["O", 0.5054, 0.7451, 0.9468], ["O", 0.4751, 0.0531, 0.5827], ["O", 0.1032, 0.6187, 0.7215], ["O", 0.3436, 0.8919, 0.8947], ["O", 0.7266, 0.3302, 0.7355], ["O", 0.1308, 0.4681, 0.8633], ["O", 0.8155, 0.8741, 0.7352], ["O", 0.5656, 0.5334, 0.7371], ["O", 0.947, 0.3083, 0.5372], ["O", 0.0519, 0.524, 0.7899], ["Si", 0.1712, 0.6384, 0.5988], ["Si", 0.1072, 0.1144, 0.6821], ["Si", 0.1171, 0.4507, 0.9123], ["O", 0.1711, 0.201, 0.8666], ["Ta", 0.1146, 0.1545, 0.9207], ["Ta", 0.7476, 0.0214, 0.4928], ["O", 0.9765, 0.9115, 0.8219], ["O", 0.6665, 0.6189, 0.9832], ["O", 0.3831, 0.9146, 0.7009], ["O", 0.8415, 0.0211, 0.6232], ["O", 0.6684, 0.9342, 0.9425], ["Si", 0.9195, 0.2726, 0.4911], ["O", 0.4338, 0.1002, 0.6597], ["O", 0.1145, 0.561, 0.5633], ["O", 0.6677, 0.0868, 0.447], ["O", 0.2687, 0.0924, 0.9235], ["Si", 0.0595, 0.6929, 0.9099], ["O", 0.0009, 0.7746, 0.9432], ["O", 0.7409, 0.0534, 0.5498], ["Si", 0.248, 0.9833, 0.4979], ["O", 0.5015, 0.7308, 0.7104], ["O", 0.3712, 0.1078, 0.7366], ["O", 0.5402, 0.0162, 0.5051], ["O", 0.5554, 0.5428, 0.9209], ["O", 0.975, 0.377, 0.6125], ["O", 0.0123, 0.724, 0.8649], ["Si", 0.6071, 0.6558, 0.9422], ["Ta", 0.5645, 0.7805, 0.5923], ["O", 0.8404, 0.4921, 0.5622], ["O", 0.2212, 0.6719, 0.5052], ["O", 0.6647, 0.6982, 0.5477], ["O", 0.0281, 0.2105, 0.4716], ["O", 0.4775, 0.0476, 0.9252], ["O", 0.1956, 0.7217, 0.9078], ["Ta", 0.954, 0.9646, 0.9379], ["Si", 0.5505, 0.668, 0.7489], ["O", 0.4581, 0.6722, 0.7844], ["Si", 0.8363, 0.2548, 0.7228], ["Si", 0.4971, 0.8503, 0.687], ["O", 0.7036, 0.7204, 0.9139], ["O", 0.6795, 0.8885, 0.5971], ["O", 0.2322, 0.4733, 0.9355], ["Ta", 0.5919, 0.392, 0.7165], ["O", 0.8048, 0.1956, 0.49], ["Si", 0.0935, 0.618, 0.519], ["O", 0.8253, 0.0771, 0.8364], ["O", 0.7723, 0.7018, 0.6892], ["O", 0.9018, 0.4029, 0.9831], ["Ta", 0.6673, 0.0331, 0.8418], ["Si", 0.956, 0.9609, 0.6399], ["O", 0.3354, 0.3522, 0.855], ["Si", 0.5398, 0.4112, 0.9328], ["O", 0.4918, 0.834, 0.6396], ["O", 0.2975, 0.6647, 0.586], ["O", 0.2718, 0.5483, 0.8061], ["O", 0.0974, 0.7552, 0.5983], ["O", 0.8159, 0.1213, 0.7275], ["O", 0.0626, 0.4264, 0.6842], ["O", 0.6315, 0.1593, 0.6286], ["O", 0.882, 0.8855, 0.5632], ["O", 0.6736, 0.5938, 0.4633], ["O", 0.1663, 0.3397, 0.8034], ["O", 0.9476, 0.1234, 0.9458], ["Si", 0.955, 0.0363, 0.8395], ["O", 0.5943, 0.6403, 0.6162], ["O", 0.617, 0.4462, 0.5774], ["Ta", 0.7135, 0.5844, 0.5788], ["O", 0.0504, 0.9661, 0.6053], ["O", 0.484, 0.3949, 0.4732], ["O", 0.3983, 0.4987, 0.5439], ["O", 0.087, 0.224, 0.6547], ["O", 0.8999, 0.9887, 0.4846], ["O", 0.2706, 0.3143, 0.4998], ["O", 0.1411, 0.1796, 0.9777], ["O", 0.5278, 0.3485, 0.8893], ["O", 0.8965, 0.6624, 0.7538], ["O", 0.6464, 0.8924, 0.8663], ["Si", 0.0761, 0.563, 0.678], ["Si", 0.6098, 0.0592, 0.9339], ["Ta", 0.4096, 0.356, 0.5171], ["O", 0.0785, 0.7416, 0.7878], ["O", 0.7096, 0.8714, 0.4855], ["Ta", 0.0637, 0.235, 0.774], ["O", 0.3165, 0.1785, 0.8044], ["O", 0.3273, 0.0652, 0.5249], ["O", 0.8822, 0.9183, 0.9859], ["O", 0.153, 0.9255, 0.5277], ["Si", 0.2573, 0.2558, 0.8368], ["O", 0.1689, 0.5863, 0.6439], ["Si", 0.8878, 0.3688, 0.5746], ["O", 0.532, 0.0926, 0.8212], ["O", 0.0348, 0.5615, 0.9215], ["O", 0.0225, 0.1247, 0.8084], ["O", 0.3459, 0.9277, 0.9732]]}, "structure_after_r2scan": {"lattice_angstrom": [[11.81, 0.0, 0.0], [0.0, 11.81, 0.0], [0.0, 0.0, 33.502]], "sites_fractional": [["In", 0.0141, 0.0304, 0.4423], ["In", 0.2046, 0.2319, 0.4479], ["In", 0.9765, 0.4889, 0.4344], ["In", 0.2657, 0.7535, 0.4399], ["In", 0.5103, 0.0034, 0.4429], ["In", 0.7488, 0.2452, 0.4328], ["In", 0.531, 0.5296, 0.4405], ["In", 0.7246, 0.7396, 0.4438], ["P", 0.1236, 0.3726, 0.3965], ["P", 0.3709, 0.1322, 0.4033], ["P", 0.1203, 0.8726, 0.4003], ["P", 0.3751, 0.6187, 0.3963], ["P", 0.6246, 0.3772, 0.3942], ["P", 0.882, 0.1221, 0.3911], ["P", 0.6133, 0.8676, 0.3957], ["P", 0.872, 0.6382, 0.3971], ["In", 0.0025, 0.2519, 0.3505], ["In", 0.2526, 0.0005, 0.3562], ["In", 0.0025, 0.7521, 0.3527], ["In", 0.2477, 0.4964, 0.3523], ["In", 0.4965, 0.2472, 0.3542], ["In", 0.7456, 0.9945, 0.3533], ["In", 0.4944, 0.7461, 0.351], ["In", 0.7532, 0.5028, 0.353], ["P", 0.125, 0.125, 0.3084], ["P", 0.375, 0.375, 0.3084], ["P", 0.125, 0.625, 0.3084], ["P", 0.375, 0.875, 0.3084], ["P", 0.625, 0.125, 0.3084], ["P", 0.875, 0.375, 0.3084], ["P", 0.625, 0.625, 0.3084], ["P", 0.875, 0.875, 0.3084], ["In", 0.0, 0.0, 0.2644], ["In", 0.25, 0.25, 0.2644], ["In", 0.0, 0.5, 0.2644], ["In", 0.25, 0.75, 0.2644], ["In", 0.5, 0.0, 0.2644], ["In", 0.75, 0.25, 0.2644], ["In", 0.5, 0.5, 0.2644], ["In", 0.75, 0.75, 0.2644], ["P", 0.125, 0.375, 0.2203], ["P", 0.375, 0.125, 0.2203], ["P", 0.125, 0.875, 0.2203], ["P", 0.375, 0.625, 0.2203], ["P", 0.625, 0.375, 0.2203], ["P", 0.875, 0.125, 0.2203], ["P", 0.625, 0.875, 0.2203], ["P", 0.875, 0.625, 0.2203], ["In", 0.0, 0.25, 0.1763], ["In", 0.25, 0.0, 0.1763], ["In", 0.0, 0.75, 0.1763], ["In", 0.25, 0.5, 0.1763], ["In", 0.5, 0.25, 0.1763], ["In", 0.75, 0.0, 0.1763], ["In", 0.5, 0.75, 0.1763], ["In", 0.75, 0.5, 0.1763], ["P", 0.125, 0.125, 0.1322], ["P", 0.375, 0.375, 0.1322], ["P", 0.125, 0.625, 0.1322], ["P", 0.375, 0.875, 0.1322], ["P", 0.625, 0.125, 0.1322], ["P", 0.875, 0.375, 0.1322], ["P", 0.625, 0.625, 0.1322], ["P", 0.875, 0.875, 0.1322], ["In", 0.9972, 0.0025, 0.0895], ["In", 0.2516, 0.2522, 0.0873], ["In", 0.0054, 0.5011, 0.086], ["In", 0.2488, 0.7468, 0.0878], ["In", 0.493, 0.0077, 0.0884], ["In", 0.7519, 0.2498, 0.0912], ["In", 0.495, 0.5074, 0.0876], ["In", 0.7497, 0.7459, 0.0874], ["P", 0.139, 0.3803, 0.0408], ["P", 0.3787, 0.1345, 0.0403], ["P", 0.1203, 0.8756, 0.0448], ["P", 0.368, 0.6261, 0.0379], ["P", 0.6308, 0.3787, 0.0506], ["P", 0.8812, 0.1373, 0.0454], ["P", 0.6117, 0.8742, 0.0452], ["P", 0.8663, 0.6143, 0.0428], ["In", 0.9941, 0.2698, 0.9976], ["In", 0.2208, 0.0233, 0.0037], ["In", 0.9751, 0.7596, 0.0063], ["In", 0.2922, 0.462, 0.9918], ["In", 0.5339, 0.254, 0.0013], ["In", 0.7431, 0.009, 0.0121], ["In", 0.4585, 0.7913, 0.9994], ["In", 0.7521, 0.4639, 0.995], ["Si", 0.4588, 0.0743, 0.5363], ["O", 0.1802, 0.8356, 0.8443], ["Si", 0.0174, 0.3106, 0.658], ["O", 0.4611, 0.4943, 0.8389], ["O", 0.5024, 0.2913, 0.8091], ["Si", 0.7129, 0.8404, 0.9051], ["O", 0.0182, 0.7164, 0.5229], ["O", 0.0158, 0.0055, 0.6782], ["O", 0.6194, 0.9097, 0.7009], ["Si", 0.8704, 0.6895, 0.6556], ["O", 0.4366, 0.3738, 0.9643], ["Si", 0.3518, 0.9796, 0.9263], ["Si", 0.2713, 0.7789, 0.8753], ["O", 0.0725, 0.3099, 0.923], ["Si", 0.3849, 0.5945, 0.8205], ["O", 0.6606, 0.0956, 0.8909], ["O", 0.6523, 0.3738, 0.6651], ["O", 0.9702, 0.2646, 0.7603], ["O", 0.9383, 0.8083, 0.6552], ["O", 0.9519, 0.5838, 0.6658], ["Si", 0.059, 0.7855, 0.8304], ["O", 0.3558, 0.6942, 0.8513], ["O", 0.4987, 0.2948, 0.7319], ["O", 0.1852, 0.0544, 0.4651], ["O", 0.6046, 0.1099, 0.7459], ["O", 0.813, 0.6605, 0.6139], ["Si", 0.7858, 0.9497, 0.5843], ["O", 0.3291, 0.8817, 0.4757], ["O", 0.446, 0.6393, 0.4845], ["Si", 0.509, 0.1203, 0.6208], ["Ta", 0.3704, 0.6419, 0.5315], ["Ta", 0.6446, 0.3008, 0.614], ["O", 0.062, 0.5166, 0.4861], ["O", 0.2417, 0.0318, 0.6732], ["O", 0.9068, 0.2716, 0.6843], ["O", 0.013, 0.0272, 0.8806], ["Ta", 0.0388, 0.8458, 0.5575], ["O", 0.6471, 0.3517, 0.9563], ["O", 0.4555, 0.7693, 0.5534], ["O", 0.6855, 0.9464, 0.7874], ["Si", 0.3653, 0.028, 0.6937], ["O", 0.6804, 0.7033, 0.7628], ["Si", 0.1492, 0.471, 0.8182], ["O", 0.4847, 0.2561, 0.6124], ["O", 0.631, 0.113, 0.9741], ["O", 0.8767, 0.3671, 0.462], ["O", 0.8412, 0.8841, 0.8992], ["O", 0.1066, 0.9658, 0.9457], ["Ta", 0.4786, 0.1624, 0.7723], ["O", 0.482, 0.2112, 0.5341], ["Si", 0.4646, 0.3607, 0.8487], ["Si", 0.796, 0.7257, 0.7371], ["Ta", 0.7204, 0.9843, 0.7364], ["O", 0.1314, 0.1291, 0.728], ["Si", 0.0303, 0.6241, 0.7626], ["O", 0.7938, 0.2783, 0.5944], ["O", 0.4973, 0.7338, 0.9449], ["O", 0.4759, 0.0404, 0.5835], ["O", 0.1016, 0.6027, 0.7219], ["O", 0.3444, 0.8816, 0.8929], ["O", 0.7575, 0.3172, 0.7413], ["O", 0.1311, 0.4574, 0.8648], ["O", 0.8262, 0.8599, 0.7362], ["O", 0.5899, 0.5195, 0.7377], ["O", 0.9568, 0.3029, 0.5375], ["O", 0.0441, 0.5146, 0.7919], ["Si", 0.1743, 0.6284, 0.5983], ["Si", 0.1218, 0.0898, 0.6807], ["Si", 0.1175, 0.4392, 0.9139], ["O", 0.146, 0.1938, 0.8639], ["Ta", 0.1076, 0.1412, 0.9206], ["Ta", 0.7553, 0.0164, 0.4948], ["O", 0.9615, 0.8799, 0.8242], ["O", 0.6585, 0.6093, 0.9819], ["O", 0.3968, 0.8989, 0.7044], ["O", 0.8432, 0.9929, 0.6262], ["O", 0.6581, 0.9223, 0.9399], ["Si", 0.926, 0.2674, 0.4916], ["O", 0.4525, 0.0785, 0.6617], ["O", 0.1191, 0.5491, 0.5629], ["O", 0.6735, 0.0829, 0.4495], ["O", 0.2621, 0.0821, 0.9175], ["Si", 0.0617, 0.6791, 0.9109], ["O", 0.0008, 0.7645, 0.9424], ["O", 0.7475, 0.0422, 0.5521], ["Si", 0.2485, 0.9748, 0.4975], ["O", 0.512, 0.7131, 0.7116], ["O", 0.3734, 0.0971, 0.7356], ["O", 0.5402, 0.0102, 0.5058], ["O", 0.5519, 0.5325, 0.9184], ["O", 0.9868, 0.3558, 0.6143], ["O", 0.0164, 0.6985, 0.8649], ["Si", 0.5999, 0.6452, 0.9409], ["Ta", 0.5647, 0.7638, 0.5931], ["O", 0.8479, 0.4786, 0.5669], ["O", 0.225, 0.6607, 0.5044], ["O", 0.6669, 0.68, 0.5486], ["O", 0.0324, 0.2058, 0.4705], ["O", 0.472, 0.044, 0.9228], ["O", 0.1976, 0.7096, 0.9083], ["Ta", 0.9519, 0.9504, 0.9369], ["Si", 0.5584, 0.6501, 0.7506], ["O", 0.4608, 0.6469, 0.7841], ["Si", 0.8671, 0.2381, 0.7289], ["Si", 0.5082, 0.8331, 0.6887], ["O", 0.6965, 0.7084, 0.9123], ["O", 0.6768, 0.8743, 0.5961], ["O", 0.2359, 0.4606, 0.9351], ["Ta", 0.6231, 0.3761, 0.7197], ["O", 0.8125, 0.1885, 0.492], ["Si", 0.0983, 0.6049, 0.5184], ["O", 0.8244, 0.0593, 0.8342], ["O", 0.7749, 0.6898, 0.6909], ["O", 0.8985, 0.3956, 0.9775], ["Ta", 0.6663, 0.0187, 0.8405], ["Si", 0.9631, 0.9374, 0.6402], ["O", 0.3354, 0.3195, 0.8582], ["Si", 0.5413, 0.4019, 0.9321], ["O", 0.4964, 0.8171, 0.6414], ["O", 0.3023, 0.6525, 0.5872], ["O", 0.2644, 0.5375, 0.8059], ["O", 0.101, 0.745, 0.5954], ["O", 0.8284, 0.1067, 0.7309], ["O", 0.0798, 0.4094, 0.6834], ["O", 0.6451, 0.1362, 0.6263], ["O", 0.8798, 0.8671, 0.5632], ["O", 0.6794, 0.5855, 0.4617], ["O", 0.1625, 0.3346, 0.8046], ["O", 0.9451, 0.1103, 0.9433], ["Si", 0.9518, 0.0098, 0.8382], ["O", 0.5951, 0.6226, 0.617], ["O", 0.6262, 0.4267, 0.5802], ["Ta", 0.7166, 0.5691, 0.581], ["O", 0.0505, 0.9505, 0.6037], ["O", 0.4826, 0.3826, 0.4728], ["O", 0.3978, 0.4871, 0.5443], ["O", 0.1026, 0.2031, 0.6551], ["O", 0.9081, 0.9813, 0.4871], ["O", 0.2693, 0.3056, 0.4992], ["O", 0.1401, 0.1672, 0.9765], ["O", 0.5313, 0.3345, 0.8891], ["O", 0.8971, 0.6472, 0.7546], ["O", 0.6452, 0.8783, 0.8636], ["Si", 0.0775, 0.5462, 0.6783], ["Si", 0.6044, 0.0493, 0.9323], ["Ta", 0.4079, 0.3457, 0.517], ["O", 0.0811, 0.7293, 0.7871], ["O", 0.7158, 0.868, 0.4855], ["Ta", 0.1029, 0.186, 0.7772], ["O", 0.2707, 0.1668, 0.7991], ["O", 0.3266, 0.0531, 0.526], ["O", 0.8778, 0.9102, 0.9849], ["O", 0.1505, 0.9157, 0.5255], ["Si", 0.2407, 0.2482, 0.8373], ["O", 0.165, 0.5803, 0.6437], ["Si", 0.8986, 0.3543, 0.5767], ["O", 0.5264, 0.0721, 0.8175], ["O", 0.0373, 0.5497, 0.9244], ["O", 0.0282, 0.0747, 0.8033], ["O", 0.3434, 0.9238, 0.9709]]}, "definitions": "The barrier for holes is the channel's valence edge less the insulator's, and that for electrons is the insulator's conduction edge less the channel's. By our own rule, the glass's valence edge passes over one filled level for every 20 anions, which in oxides usually puts it 0.2 to 0.7 eV under the highest, and with nitrogen can put it further. Its conduction edge passes over up to as many empty levels that are spread over fewer than ten atoms.", "run_times": ["r²SCAN and HSE06 on the channel's crystal in our DFT code (8 atoms): 28 s on 16 vCPUs (AMD EPYC).", "melt, quench and vibrations of the glass with PET-MAD, 6 runs (107 atoms): 2,480 to 3,565 s each on 4 vCPUs (AMD EPYC).", "r²SCAN relaxation of the glass in our DFT code, 6 runs (107 atoms): 156 to 542 s each on 16 vCPUs (Intel Xeon).", "levels of the glass in our DFT code, once with HSE06 and twice with dielectric-dependent PBE0, 6 runs (107 atoms): 221 to 719 s each on 16 vCPUs (AMD EPYC, Intel Xeon).", "melt and quench of the insulator on the channel with PET-MAD, 10 runs (248 atoms): 634 to 2,780 s each on 16 vCPUs (AMD EPYC, Intel Xeon).", "r²SCAN relaxation of the stack in our DFT code, 10 runs (248 atoms): 253 to 411 s each on 16 vCPUs (AMD EPYC, Intel Xeon)."]}